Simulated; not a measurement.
{"formula": "MgSnAs2", "space_group": "I-42d", "property": "effective masses", "method": {"name": "r²SCAN+rVV10 without spin–orbit coupling or phonons, as the bare bands' conductivity masses, averaged over each edge's carriers at 300 K", "program": "The DFT code and BoltzTraP2 26.3.1", "known_error": "In our tests against HSE06 with spin–orbit coupling, r²SCAN's mean masses were 8% off for the electrons of 12 semiconductors and 13% off for the holes of nine, which were mostly too light."}, "notes": ["A carrier's mass is the harmonic mean over directions.", "The distance to the next band is the least at one k-point, among the states within 0.1 eV of the edge.", "Spin–orbit coupling on its heavy atoms can change the masses markedly."], "caution": "The crystal's structure or ground state is in some doubt; see the notes after the results.", "structure": {"cell": {"a": 6.074, "c": 11.864}, "sites": [["Mg", "4a", 0, 0, 0], ["Sn", "4b", 0, 0, 0.5], ["As", "8d", 0.2498, 0.25, 0.125]], "relaxed_in": "r²SCAN+rVV10", "starting_structure": "a calculated one from the Materials Project"}, "values": {"electron_mass_mₑ": 0.1, "electron_masses_by_direction_mₑ": {"in the ab plane": 0.1, "along c": 0.1}, "electron_density_of_states_mass_mₑ": 0.096, "effective_density_of_conduction_states_at_300_K_per_cm3": 7.4e+17, "conduction_bottom_at": "Γ", "distance_to_the_next_conduction_band_eV": 0.66, "hole_mass_mₑ": 0.5, "hole_masses_by_direction_mₑ": {"in the ab plane": 0.55, "along c": 0.42}, "hole_density_of_states_mass_mₑ": 0.62, "effective_density_of_valence_states_at_300_K_per_cm3": 1.2e+19, "valence_top_at": "Γ", "distance_to_the_next_valence_band_eV": 0.03}, "ground_state": {"method": "r²SCAN+rVV10", "program": "dft", "energy_above_hull_meV_per_atom": 0, "magnetic_order": "none"}, "notes_on_the_results": {"notes": ["The remaining notes are on the crystal's structure and ground state.", "At its size, the gap in r²SCAN+rVV10 is typically 20 to 40% too narrow, by our tests, and can be under half the real one."]}, "run_times": {"this_property": ["r²SCAN+rVV10 single point with band energies (8 atoms, 75 k-points, bands at 30 k-points): 14 s on 4 vCPUs (AMD EPYC).", "r²SCAN+rVV10 single point with band energies, 5 runs (8 atoms, 75 k-points): from 16 s (bands at 140 k-points) to 26 s (bands at 257 k-points) on 16 vCPUs, summing to 1.7 min.", "BoltzTraP2, band interpolation and Boltzmann transport (8 atoms, 5 bands, 651 irreducible k-points): 18 s on 4 vCPUs (AMD EPYC).", "Together these used 30 vCPU-minutes."]}}